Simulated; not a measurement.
{"formula": "La2Cu4Al3Sn", "space_group": "P-4m2", "property": "relaxed structure and formation energy", "method": {"name": "r²SCAN", "program": "dft", "known_error": "On alloys and other crystals with few anions or none in our tests, it missed measured formation enthalpies by 0.05 eV per atom and volumes by 1.5% on average. Its competing phases and elements may have used any of our builds. Put on one zero, their energies agreed within 0.13 meV per atom in nine of ten, but about one magnetic run in fifty ended in another state."}, "notes": ["A learned potential took the relaxation's first steps, and DFT finished it. No distortion of lower symmetry was looked for, except any that an order of spins or orbitals brings, so the crystal may be unstable against one.", "The values with spin–orbit coupling rest on a further run, with no atom moved. All the others leave it out.", "The hull is built from a list of measured and predicted phases of these elements, in the same method. Most of those were relaxed by a learned potential and then loosely by DFT, which in a few left the potential's cell as it was.", "In our tests the cohesive energies of 22 transition metals missed by 0.4 eV per atom on average, and a compound carries its elements' errors in proportion.", "The states at the Fermi level are averaged over about 0.1 eV.", "A label such as Cu1 counts that element's sites, in the structure's order.", "The formation energy is relative to double hcp La, fcc Cu, fcc Al and grey Sn.", "Our list of phases has no other structure of this formula, so none was compared.", "r²SCAN puts grey tin, the reference for Sn, about 0.1 eV per atom too far below white tin, the metal (against the real difference in Mehl et al., arXiv:2010.07168). So a metal's formation energy can be about 0.1 eV too high for each Sn atom, as our fit to measured intermetallics also finds, with a wide scatter. That changes its energy above the hull only where elemental Sn is a competing phase."], "structure": {"cell": {"a": 4.322, "c": 10.356}, "sites": [["La", "2g", 0, 0.5, 0.2378], ["Cu", "1a", 0, 0, 0], ["Cu", "1b", 0.5, 0.5, 0], ["Cu", "2g", 0, 0.5, 0.6426], ["Al", "1c", 0.5, 0.5, 0.5], ["Al", "2g", 0, 0.5, 0.8838], ["Sn", "1d", 0, 0, 0.5]], "relaxed_in": "r²SCAN", "before_relaxation": {"source": "a calculated one from the Alexandria database", "space_group": "P-4m2", "cell": {"a": 4.366, "c": 10.297}, "sites": [["La", "2g", 0, 0.5, 0.2382], ["Cu", "1a", 0, 0, 0], ["Cu", "1b", 0.5, 0.5, 0], ["Cu", "2g", 0, 0.5, 0.642], ["Al", "1c", 0.5, 0.5, 0.5], ["Al", "2g", 0, 0.5, 0.8819], ["Sn", "1d", 0, 0, 0.5]]}}, "values": {"formation_energy_eV_per_atom": -0.423, "energy_above_hull_meV_per_atom": 96, "cohesive_energy_eV_per_atom": 4.17, "band_gap_eV": 0.0, "states_at_fermi_level_per_eV_per_atom": 0.55, "unenhanced_sommerfeld_coefficient_mJ_per_K2_per_mol_of_atoms": 1.3, "density_g_per_cm3": 6.28, "volume_Å3_per_atom": 19.35, "magnetic_order": "none", "formation_energy_with_spin_orbit_eV_per_atom": -0.424, "band_gap_with_spin_orbit_eV": 0.0, "states_at_fermi_level_with_spin_orbit_per_eV_per_atom": 0.55, "dimensions_of_bonding": 3, "is_polar": false, "nearest_neighbours_Å": {"Cu–Al": 2.47, "Cu–Sn": 2.62, "La–Cu": 3.28}, "neighbours": {"La": "8 Cu (4 at 3.28 and 4 at 3.30 Å), 6 Al (4 at 3.31 and 2 at 3.47 Å) and 2 Sn at 3.47 Å", "Cu1 and Cu2": "4 Al at 2.47 Å, 4 Cu at 3.06 Å and 4 La at 3.28 Å", "Cu3": "3 Al (1 at 2.50 and 2 at 2.62 Å), 2 Sn at 2.62 Å and 4 La at 3.30 Å", "Al1": "4 Cu at 2.62 Å, 4 Sn at 3.06 Å and 4 La at 3.47 Å [distorted cuboctahedron]", "Al2": "5 Cu (4 at 2.47 and 1 at 2.50 Å) and 4 La at 3.31 Å", "Sn": "4 Cu at 2.62 Å, 4 Al at 3.06 Å and 4 La at 3.47 Å [distorted cuboctahedron]"}, "shortest_distances_of_other_pairs_Å": {"Al–Al": 3.89}, "lowest_mixture_of_other_formulas": [{"formula": "LaCu6Al5", "space_group": "Fddd", "share_of_atoms": 0.564, "formation_energy_eV_per_atom": -0.406, "structure_is_by_analogy": true}, {"formula": "La4Sn3", "space_group": "I-43d", "share_of_atoms": 0.233, "formation_energy_eV_per_atom": -0.931, "structure_is_by_analogy": true}, {"formula": "LaCu9Al4", "space_group": "I4/mcm", "share_of_atoms": 0.148, "formation_energy_eV_per_atom": -0.324, "structure_is_by_analogy": true}, {"formula": "La2Cu5Al5", "space_group": "Pmmm", "share_of_atoms": 0.054, "formation_energy_eV_per_atom": -0.451, "structure_is_from": "Alexandria"}], "energy_above_that_mixture_meV_per_atom": 96}, "notes_on_the_results": {"notes": ["No lower state came from starting with parallel or opposed spins."]}, "run_times": {"relaxation_and_ground_state": ["The learned potential PET-MAD, first guess at the structure, which DFT may not use (10 atoms): 11 s on 4 vCPUs (Intel Xeon).", "r²SCAN single point, 8 runs (10 atoms): from 12 s (192 k-points, light settings) to 41 s (192 k-points, spin-polarised, light settings) on 4 vCPUs (AMD EPYC), summing to 3.5 min.", "r²SCAN single point, 4 runs (20 atoms, spin-polarised, light settings): from 21 s (98 k-points) to 27 s (96 k-points) on 16 vCPUs (AMD EPYC), summing to 98 s.", "r²SCAN relaxation (10 atoms, 196 k-points, 6 steps): 28 s on 4 vCPUs (AMD EPYC).", "r²SCAN single point with band energies (10 atoms, 256 k-points, bands at 115 k-points): 10 s on 16 vCPUs (AMD EPYC).", "r²SCAN single point with density of states (10 atoms, 147 k-points, 1,176-point k-mesh for the density of states): 16 s on 16 vCPUs (AMD EPYC).", "r²SCAN+SOC single point with density of states (10 atoms, 147 k-points, 1,176-point k-mesh for the density of states): 33 s on 16 vCPUs (AMD EPYC).", "Together these used 58 vCPU-minutes."]}}